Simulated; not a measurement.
{"formula": "Cs3Ba2US6", "space_group": "C2/m", "property": "effective masses", "method": {"name": "r²SCAN+rVV10 without spin–orbit coupling or phonons, as the bare bands' conductivity masses, averaged over each edge's carriers at 300 K", "program": "The DFT code and BoltzTraP2 26.3.1"}, "notes": ["A carrier's mass is the harmonic mean over directions.", "The distance to the next band is the least at one k-point, among the states within 0.1 eV of the edge.", "A density-of-states mass is that of one band with both spins which would hold as many carriers.", "The moments are held in their order, which a real crystal may have lost at 300 K. Another order, even of nearly the same energy, can halve or double a heavy mass.", "Values are capped at 50 mₑ. A heavier mass is only rough, and the interpolation's noise can make it far too light.", "In reality an actinide's 5f bands are much changed by spin–orbit coupling and by correlation, which are left out, so the figures for any edge that is made of them are only a rough guide.", "Coordinates of k are in the reciprocal axes of the conventional cell.", "The remaining notes are on the crystal's structure and ground state.", "A partly filled 5f shell has several states in r²SCAN, and a calculation can end in one that is up to 0.1 eV per atom above the lowest, with another gap and another ranking of the magnetic orders.", "The ground state's moments on uranium are the spins alone, without the orbital moments that spin–orbit coupling brings. The real moments on uranium, and their order, may be quite different, or they may vanish.", "r²SCAN puts the filled 5f levels of uranium too high and the empty ones too low, so the real gap may be much wider than r²SCAN's.", "With spin–orbit coupling a gap in r²SCAN+rVV10 is usually too narrow, so it needn't be nearer the real one than the gap without.", "r²SCAN+rVV10 can choose the wrong magnetic order, or give one to a crystal that really has none."], "caution": "Some of these results are doubtful; see the notes after them.", "structure": {"cell": {"a": 7.682, "b": 13.239, "c": 8.315, "beta": 107.78}, "sites": [["Cs", "2a", 0, 0, 0], ["Cs", "4g", 0, 0.3244, 0], ["Ba", "4h", 0, 0.1657, 0.5], ["U", "2d", 0, 0.5, 0.5], ["S", "4i", 0.281, 0, 0.6944], ["S", "8j", 0.2062, 0.3569, 0.6897]], "relaxed_in": "r²SCAN+rVV10", "starting_structure": "a calculated one from the Alexandria database"}, "values": {"electron_mass_mₑ": 5.8, "electron_masses_by_direction_mₑ": {"at 7° from [10−1]": 4.0, "at 2° from [101]": 7.5, "along b": 7.5}, "electron_density_of_states_mass_mₑ": 5.8, "effective_density_of_conduction_states_at_300_K_per_cm3": 3.5e+20, "conduction_bottom_at": "zone-boundary point k = (0, 0, 0.5)", "distance_to_the_next_conduction_band_of_its_spin_eV": 0.0, "distance_to_the_conduction_bottom_of_the_other_spin_eV": 0.46, "hole_mass_mₑ": "over 50", "hole_masses_by_direction_mₑ": {"at 6° from c": "over 50", "across that direction": "over 50"}, "hole_density_of_states_mass_mₑ": 19, "effective_density_of_valence_states_at_300_K_per_cm3": 2e+21, "valence_top_at": "Γ", "distance_to_the_next_valence_band_of_its_spin_eV": 0.54, "distance_to_the_valence_top_of_the_other_spin_eV": 0.6}, "ground_state": {"method": "r²SCAN+rVV10", "program": "dft", "energy_above_hull_meV_per_atom": 0, "magnetic_order": "ferromagnetic", "kind_of_order_is_decided_in_this_method": false}, "notes_on_the_results": {"notes": ["The valence band comes within 0.02 eV of its top at the zone-boundary point k = (0, 0, 0.5) too.", "Holes, whose edge lies at Γ: 6500 mₑ at 6° from c and 2200 across that direction, with a harmonic mean of 2800. Their band comes within 0.02 eV of that edge at the zone-boundary point k = (0, 0, 0.5), where the gap counts as direct. Their density-of-states mass, that of one band with both spins which would hold as many carriers as all their valleys do, is 18.8 mₑ. At the edge's own wavevector, the next band of its spin lies 0.56 eV lower. Among the states within 0.1 eV of the edge, that vertical distance falls to about 0.54 eV. The other spin's edge lies about 0.60 eV lower.", "HSE06 puts the valence top at zone-boundary point k = (0.5, 0.5, −0.5), so the holes' masses may differ from these.", "The gap of these bands, 1.43 eV, is well under HSE06's, 2.75, so their edges may be other states than the real ones, or have other shapes.", "The remaining notes are on the crystal's structure and ground state.", "The magnetic order is undecided, since the lowest states are too close to rank with confidence. The spins lie 7.7 Å or more apart and hardly couple, so they would be paramagnetic at all but the lowest temperatures.", "The gap depends on the order: in r²SCAN+rVV10 and on the same k-points, another state, with opposed spins and no net moment, has a gap that is 0.05 eV wider."], "on_the_method": {"known_error": "We have no test on magnets or on bands as narrow as its electrons' and holes', whose masses depend strongly on the functional, and whose real carriers often hop as small polarons."}}, "run_times": {"this_property": ["r²SCAN+rVV10 single point with band energies, 5 runs (12 atoms, 100 k-points, spin-polarised): from 23 s (bands at 58 k-points) to 2.3 min (bands at 288 k-points) on 16 vCPUs, summing to 5.6 min.", "BoltzTraP2, band interpolation and Boltzmann transport (12 atoms, 8 bands, 362 irreducible k-points): 6 s on 4 vCPUs (Intel Xeon).", "Together these used 89 vCPU-minutes."]}}